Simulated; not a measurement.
{"formula": "VO(HPO4)·2H2O", "space_group": "P2_1/c", "property": "band gap", "method": {"name": "HSE06, without phonons or spin–orbit coupling", "program": "dft", "known_error": "In our tests on seven magnetic oxides of Ti or V, HSE06's gap was 0.9 to 2.2 eV wider than the measured one."}, "notes": ["Excitations within a partly filled d shell can absorb light far below this gap.", "The remaining notes are on the crystal's structure and ground state.", "r²SCAN+U+rVV10 can choose the wrong magnetic order, or give one to a crystal that really has none.", "A U can give moments to a compound with one d electron that really has none, as it does the metal SrVO₃, and VO₂, whose ions really pair."], "values": {"band_gap_eV": 3.55, "gap_type": "direct", "valence_top_at": "Γ", "conduction_bottom_at": "Γ", "least_direct_gap_eV": 3.55, "sizes_of_the_largest_moments_within_atomic_spheres_μB": {"V": 0.73, "O": 0.1}}, "structure": {"cell": {"a": 7.401, "b": 7.201, "c": 9.448, "beta": 94.39}, "sites": [["V", "4e", 0.024, 0.1405, 0.2539], ["H", "4e", 0.1833, 0.0146, 0.0413], ["H", "4e", 0.337, 0.0232, 0.1685], ["H", "4e", 0.3596, 0.0182, 0.7463], ["H", "4e", 0.4807, 0.6697, 0.8882], ["H", "4e", 0.447, 0.1744, 0.8481], ["P", "4e", 0.2264, 0.6516, 0.988], ["O", "4e", 0.0636, 0.1407, 0.7879], ["O", "4e", 0.1217, 0.6785, 0.428], ["O", "4e", 0.1781, 0.475, 0.9067], ["O", "4e", 0.2049, 0.6338, 0.1471], ["O", "4e", 0.226, 0.0853, 0.1265], ["O", "4e", 0.4353, 0.6939, 0.983], ["O", "4e", 0.4703, 0.0902, 0.7712]], "relaxed_in": "r²SCAN+U+rVV10 (U = 1 eV on V)", "starting_structure": "a measured one from the Crystallography Open Database"}, "ground_state": {"method": "r²SCAN+U+rVV10", "program": "dft", "energy_above_hull_meV_per_atom": 0, "band_gap_eV": 1.92, "magnetic_order": "antiferromagnetic"}, "notes_on_the_results": {"notes": ["The remaining notes are on the crystal's structure and ground state.", "Its volume ends 6% smaller than in the measured structure from which it began. The calculation leaves out thermal and zero-point expansion."]}, "run_times": {"this_property": ["HSE06 single point with band energies (56 atoms, 18 k-points, bands at 9 k-points, spin-polarised): 5.4 min on 16 vCPUs (AMD EPYC)."]}}